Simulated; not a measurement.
{"formula": "Zr6CoIn2", "space_group": "P-62m", "property": "phonon-limited electrical resistivity", "method": {"name": "An attempt at harmonic phonons and their coupling to each spin's electrons by linear response in PBEsol, without spin–orbit coupling", "program": "dft", "known_error": "It leaves out magnons and disorder of the spins, and in our tests it gave 0.24 to 0.79 times the measured resistivities of seven magnets that are ordered at 300 K, and Fe's current a polarisation of 21%, against 77% measured in a film (arXiv:2412.20531)."}, "notes": ["It's in PBEsol since we don't run r²SCAN's linear response on magnets.", "The remaining notes are on the crystal's structure and ground state.", "r²SCAN puts the magnetic metals Cr, Fe and Co too low in energy beside many of their compounds, so one that has been made can seem unstable, most of all where that element is among its competing phases."], "caution": "The crystal's structure or ground state is in some doubt; see the notes after the results.", "structure": {"cell": {"a": 8.125, "c": 3.394}, "sites": [["Zr", "3f", 0.3899, 0, 0], ["Zr", "3g", 0.7607, 0, 0.5], ["Co", "1a", 0, 0, 0], ["In", "2d", "1/3", "2/3", 0.5]], "relaxed_in": "r²SCAN", "starting_structure": "a calculated one from the Materials Cloud three-dimensional crystals database, as copied in the data set Massive Atomic Diversity"}, "values": {"resistivity_300K_microohm_cm": null}, "ground_state": {"method": "r²SCAN", "program": "dft", "energy_above_hull_meV_per_atom": 23, "magnetic_order": "ferromagnetic", "kind_of_order_is_decided_in_this_method": false}, "notes_on_the_results": {"notes": ["No value is given. PBEsol loses its moments, so the response would be of another state than the ground state's. Either state may be the real one.", "The remaining notes are on the crystal's structure and ground state.", "The magnetic order is undecided, since a rougher run with opposed spins, which are slight within the atomic spheres, ended near or below parallel spins and wasn't followed up. DFT often gives a metal weak moments that the real one lacks, so this one's may not be real."]}, "run_times": {"this_property": ["PBEsol single point, 3 runs (9 atoms): from 21 s (63 k-points, spin-polarised) to 66 s (540 k-points, spin-polarised) on 4 vCPUs (Intel Xeon), summing to 2.1 min.", "PBEsol relaxation (9 atoms, 275 k-points, 6 steps): 44 s on 4 vCPUs (Intel Xeon).", "Together these used 11 vCPU-minutes."]}}